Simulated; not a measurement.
{"formula": "Cr2GeC", "space_group": "P6_3/mmc", "property": "the elastic constants, and the bulk, shear and Young's moduli", "method": {"name": "small strains, starting from the crystal as relaxed in SCAN", "program": "VASP 6.6.1", "run_in": "SCAN", "as_run": ["VASP strained the relaxed crystal, in SCAN."], "in_general": "The cell is strained slightly along each independent direction, its atoms are relaxed, and the elastic constants are read from the stresses, in the ground state's own method and magnetic order. The moduli are Hill's means for a dense polycrystal at 0 K. They say how a perfect crystal gives at first, and nothing of when it yields or breaks. Our DFT code, VASP or ABINIT gives the forces and stresses, and our own scripts fit the constants to them. Outside our DFT code they also relax the atoms, and they correct VASP's stress for its cutoff."}, "notes": ["VASP strained the relaxed crystal, in SCAN."], "values": {"bulk_modulus_in_GPa": 135, "shear_modulus_in_GPa": 90, "Young's_modulus_in_GPa": 221}, "structure": {"cell": {"a": 3.014, "c": 12.031}, "sites": [["Cr", "4f", "1/3", "2/3", 0.5849], ["Ge", "2c", "1/3", "2/3", 0.25], ["C", "2a", 0, 0, 0]], "relaxed_in": "SCAN", "starting_structure": "a calculated one from the Materials Project"}, "notes_on_the_results": {"notes": ["Elastic constants in GPa (atoms relaxed under strains of about 2%, x along a and y in the plane of a and b): C₁₁ = 264, C₁₂ = 105, C₁₃ = 64.4, C₃₃ = 230, C₄₄ = 100.", "A polycrystal, by Hill's mean: bulk modulus 135 GPa, shear modulus 90.3 GPa, Young's modulus 221 GPa, Poisson's ratio 0.23."]}, "run_times": {"this_calculation": ["The learned potential PET-OMat, finite-difference Hessian to precondition DFT's relaxation, 5 runs (8 atoms): 12 to 13 s each on 4 vCPUs (AMD EPYC), summing to 64 s.", "VASP, SCAN relaxation in a fixed cell for the elastic constants, 5 runs (8 atoms, 2,904 k-points, spin-polarised): from 18 min (2 steps) to 2.3 h (4 steps) on 32 vCPUs, summing to 5.2 h.", "Together these used 165 vCPU-hours."]}}